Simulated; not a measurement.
{"material": "anatase TiO₂ with 1 In for Ti and 1 F for O in 8 formula units, in the lowest arrangement found, stress-free", "wanted": "its permittivity, soft modes and gap, as a capacitor's dielectric", "series": ["anatase TiO₂ with 1 M for Ti and 1 F for O in 8 formula units, in the lowest arrangement found, stress-free: M changes", "anatase TiO₂ with 1 In for Ti in 8 formula units, made neutral, in the lowest arrangement found, stress-free: what makes it neutral changes", "anatase TiO₂ with n times 1 In for Ti and 1 F for O, in the lowest arrangement found, stress-free: the share changes"], "method": "Plane-wave PAW DFT in VASP 6.6.1 (a patched build, r10), at 0 K and without spin, in a neutral periodic cell, Ti₇InO₁₅F. It has a cutoff of 600 eV, mostly the GW potentials, a correction for Pulay stress, and 8 k-points, moved a quarter of a step off Γ. The learned potential PET-MAD relaxed all 5 distinct arrangements of the added and missing atoms. It then searched for distortions from 184 shaken starts, and PBEsol relaxed its lowest 2 minima and went on from the lowest. The arrangements had two searches, of which the second and longer favoured symmetric ones, and replaced the first only if PBEsol put it 3 meV per formula unit lower. Each functional relaxed the atoms and the lattice itself, and went on downhill wherever a vibration at Γ was unstable, alone or with a strain, whose stiffness was taken from the learned potential. So only distortions with this cell's period were tried. Force constants are by central differences: along all 69 directions in PBEsol, and along the soft and polar ones (17 in r²SCAN+rVV10 and 17 in the LDA) in the others, with PBEsol's between the rest. Optical permittivities and Born charges are by perturbation theory, which VASP doesn't have for meta-GGAs. So each permittivity that is labelled r²SCAN+rVV10 has that functional's structure and forces, but PBEsol's optical part and Born charges on that structure. For fields of 1 MV/cm, the atoms are relaxed at fixed strain under the field's forces on their zero-field Born charges, with the symmetry that the field leaves. Gaps are on a finer mesh through Γ. A hybrid's is for the r²SCAN+rVV10 structure, as PBEsol's gap there plus the hybrid's change from it on a coarse mesh. The dielectric-dependent hybrid is PBE0 with its share of exact exchange set to 1 over PBEsol's mean optical permittivity there.", "definitions": "Permittivities are relative and at fixed strain, for one domain with classical ions at 0 K, and have no part from moving walls, hopping defects or carriers. a, b and c are the conventional axes of the ideal anatase structure, as this cell deforms them. Where it shears them, values along a, b and c are along the three perpendicular directions that lie nearest to them. A mean is a third of the trace. A numerical range is for every force constant being 0.1 eV/Å² stiffer or softer, and a permittivity is given as over a value where a direction that carries a dipole is too flat to resolve. The permittivity between two fields is the change in electric displacement over the change in field, each applied to the relaxed cell. An axis's soft mode is the lowest transverse vibration that gives at least a tenth of the ions' permittivity along it, or else the one that gives most. Where several give about a tenth, a slight change in the forces can change which that is. A negative frequency is an imaginary one. A polar distortion is one that allows a polarisation which the ions on their ideal sites wouldn't, and may be only a dopant's off-centring. Shifts are from the nearest ideal sites, less the anions' mean shift. Their polarisation has no part from the electrons, and includes that of the atoms that move around a dopant or vacancy, which isn't ferroelectricity. Space groups hold within 0.012 Å, and coordinations are Hoppe's effective ones. A cell's framework is the bonds of the cations on Ti's sites, up to 1.3 times each one's mean length. The cell counts as its phase while it keeps most of the ideal framework's bonds, gains few others, and keeps roughly its shape, so it may be tilted, distorted, or rebuilt around a dopant.", "known_errors": ["Against measurements, where the first method is judged by marks that were set beforehand. In these checks alone, a cell with any polar distortion counts as having a 1/ε of 0, since none of the measured crystals is ferroelectric.", "1/ε of rutile, anatase, SnO₂ and GeO₂ at room temperature, in r²SCAN+rVV10, PBEsol and the LDA: 7 values are off by a mean 27%, 31% and 21%, or with signs −23%, −31% and −19% (mark 20%). That misses.", "1/ε of rutile, titanates and BaZrO₃ under 50 K, in r²SCAN+rVV10, PBEsol and the LDA: 6 values are off by a mean 32%, 49% and 31%, or with signs −27%, −49% and −2.7% (mark 20%). That misses.", "1/ε between undoped oxides or their axes, in r²SCAN+rVV10, PBEsol and the LDA: 20 changes are off by 23%, 24% and 26% of their mean size (mark 50%); the sign is right in 20, 20 and 20 of 20 (mark 80%). That passes. Scored again afterwards, with each polar cell's own permittivity: 20 changes are off by 24%, 26% and 26% of their mean size; the sign is right in 20, 19 and 20 of 20.", "1/ε with doping or alloying, in rutile, perovskites and MgO, where Al in rutile has only a sign, in r²SCAN+rVV10, PBEsol and the LDA: 7 changes are off by 132%, 122% and 136% of their mean size (mark 50%); the sign is right in 8, 5 and 7 of 10 (mark 80%). That misses. Scored again afterwards, with each polar cell's own permittivity: 7 changes are off by 62%, 72% and 63% of their mean size; the sign is right in 8, 6 and 7 of 10.", "SrTiO₃'s permittivity between ±1 MV/cm at room temperature, from a fit that is probably extrapolated, and which of two directions in rutile a field lowers more, in r²SCAN+rVV10, PBEsol and the LDA: 1 value is off by 39%, 54% and 17%, or with signs 39%, 54% and 17% (mark 30%); the sign is right in 1, 1 and 1 of 1 (mark 100%). That misses.", "Undoped oxides' soft modes at room temperature, in r²SCAN+rVV10, PBEsol and the LDA: 11 values are off by a mean 17%, 27% and 15%, or with signs −14%, −27% and −9% (mark 15%). That misses.", "Undoped oxides' lattice constants at room temperature, in r²SCAN+rVV10, PBEsol and the LDA: 12 values are off by a mean 0.2%, 0.3% and 1.2%, or with signs −0.2%, −0.3% and −1.2% (mark 0.5%). That passes.", "Undoped oxides' optical permittivity, which for the first method is PBEsol's on its structure, in r²SCAN+rVV10, PBEsol and the LDA: 7 values are off by a mean 15%, 16% and 15%, or with signs 15%, 16% and 15% (mark 10%). That misses.", "Undoped oxides' gaps, mostly optical ones, in HSE06, the dielectric-dependent hybrid, r²SCAN+rVV10, PBEsol and the LDA: 18 values are off by a mean 8%, 6%, 29%, 42% and 40%, or with signs −2.6%, 3.0%, −29%, −42% and −40% (mark 10%); 11 changes are off by 38%, 20%, 38%, 48% and 43% of their mean size (mark 50%); the sign is right in 10, 11, 10, 9 and 10 of 11 (mark 80%). That passes.", "A ferroelectric cell's permittivity is that of one frozen domain. So a dopant or strain that makes it more polar can lower it here, and yet raise it at room temperature, by bringing the Curie point nearer. No such permittivity has a check against measurements.", "A finer k-mesh moved a soft mode's force constant by up to 0.1 eV/Å² in rutile, anatase and SrTiO₃, which is about 3% of a permittivity of 100, and 30% of one of 1,000. Equivalent axes can differ by as much. Four cases were repeated whole on finer meshes, which moved their gaps by under 1%.", "In the first 63 repeats in Quantum ESPRESSO, with other potentials, PBEsol's 1/ε differed by a median 3%. Soft crystals differed more: KTaO₃'s permittivity was about 330 here and 2,500 there, and BaO's 109 and 75.", "A doped cell is one arrangement, and not an average over them. So the arrangement, and the cell's shape, can decide the sign of a change, and of a trend with the share.", "The learned potential slightly favours polar forms. Of the first 135 cells that were searched again from another seed, two ended lower, by 1 and 4 meV per formula unit. "], "static_permittivity_along_a_b_c": {"r²SCAN+rVV10": [42.1, 75.0, 23.6], "PBEsol": [46.7, 85.2, 24.8], "LDA": [38.0, 61.1, 23.2]}, "mean_static_permittivity": {"r²SCAN+rVV10": 46.9, "PBEsol": 52.2, "LDA": 40.8}, "optical_permittivity_along_a_b_c": {"PBEsol on the r²SCAN+rVV10 structure": [5.83, 6.34, 5.81], "PBEsol": [5.81, 6.33, 5.82], "LDA": [5.84, 6.36, 5.81]}, "along b (the most polarisable axis in PBEsol)": {"static_permittivity's_numerical_range": {"r²SCAN+rVV10": [71.1, 84.5], "PBEsol": [80.9, 92.3], "LDA": [58.8, 65.6]}, "permittivity_between_fields_of_±1_MV_per_cm": {"r²SCAN+rVV10": 71.4, "PBEsol": 78.5, "LDA": 59.4}, "polarisation_gained_in_each_field_uC_per_cm2": {"r²SCAN+rVV10": [6.24, 6.24], "PBEsol": [6.87, 6.87], "LDA": [5.17, 5.17]}, "energy_stored_in_each_field_J_per_cm3": {"r²SCAN+rVV10": [3.03, 3.03], "PBEsol": [3.3, 3.3], "LDA": [2.55, 2.55]}}, "soft_mode_along_a_b_c_per_cm": {"r²SCAN+rVV10": [256, 117, 350], "PBEsol": [246, 104, 337], "LDA": [256, 125, 348]}, "its_share_of_the_ions'_permittivity": {"r²SCAN+rVV10": [0.34, 0.28, 0.56], "PBEsol": [0.39, 0.32, 0.55], "LDA": [0.3, 0.22, 0.34]}, "the_cell's_lowest_and_highest_optical_vibration_per_cm": {"PBEsol": [58, 819]}, "gap_eV": {"r²SCAN+rVV10": 2.5, "PBEsol": 2.12, "LDA": 2.09, "HSE06": 3.65, "dielectric-dependent hybrid": 3.62}, "dielectric-dependent_hybrid's_share_of_exact_exchange": 0.167, "space_group": {"r²SCAN+rVV10": "Cmm2, whose arrangement is itself polar", "PBEsol": "Cmm2, whose arrangement is itself polar", "LDA": "Cmm2, whose arrangement is itself polar"}, "a_b_c_A": {"r²SCAN+rVV10": [3.782, 3.797, 9.919], "PBEsol": [3.78, 3.791, 9.957], "LDA": [3.751, 3.762, 9.862]}, "angles_deg": {"r²SCAN+rVV10": [90.0, 90.0, 90.0], "PBEsol": [90.0, 90.0, 90.0], "LDA": [90.0, 90.0, 90.0]}, "volume_per_formula_unit_A3": {"r²SCAN+rVV10": 35.61, "PBEsol": 35.67, "LDA": 34.79}, "mean_polar_shift_of_Ti_along_a_b_c_A": {"r²SCAN+rVV10": [0.0, 0.0, 0.047], "PBEsol": [0.0, 0.0, 0.047], "LDA": [0.0, 0.0, 0.046]}, "polarisation_of_the_ions'_shifts_by_formal_charges_uC_per_cm2": {"r²SCAN+rVV10": 4.9, "PBEsol": 4.8, "LDA": 4.8}, "what_explains_them_in_r²SCAN+rVV10": {"by_element": {"Ti": {"mean_bond_A": 1.936, "shortest_bond_A": 1.862, "coordination": 5.8, "largest_shift_A": 0.23, "mean_PBEsol_born_charge_along_a_b_c_e": [6.08, 6.48, 5.57]}, "In": {"mean_bond_A": 2.14, "shortest_bond_A": 2.041, "coordination": 5.6, "largest_shift_A": 0.03, "mean_PBEsol_born_charge_along_a_b_c_e": [3.51, 3.65, 4.11]}, "O": {"largest_shift_A": 0.33, "mean_PBEsol_born_charge_along_a_b_c_e": [-2.84, -3.21, -2.8]}, "F": {"largest_shift_A": 0.53, "mean_PBEsol_born_charge_along_a_b_c_e": [-3.48, -0.83, -1.0]}}, "framework's_bonds": {"ideal": 48, "lost": 1, "new": 0}, "valence_edge": {"over_the_mean_potential_at_the_oxygen_cores_eV": 122.3, "elements'_shares": {"O": 0.96}}, "conduction_edge": {"over_the_mean_potential_at_the_oxygen_cores_eV": 124.8, "elements'_shares": {"Ti": 0.98}}}, "changes": {"from": "anatase TiO₂, stress-free", "1000 over the mean static permittivity": {"r²SCAN+rVV10": 0.3, "PBEsol": -0.1, "LDA": 2.1, "methods_agree_on_the_sign": "too close to tell"}, "the permittivity between fields of ±1 MV/cm along the most polarisable axis": {"r²SCAN+rVV10": 14.1, "PBEsol": 15.9, "LDA": 6.3, "methods_agree_on_the_sign": "yes"}, "the gap, in eV": {"r²SCAN+rVV10": -0.05, "PBEsol": -0.02, "LDA": -0.02, "HSE06": -0.04, "dielectric-dependent hybrid": 0.12, "methods_agree_on_the_sign": "no"}}, "r²SCAN+rVV10_structure": {"cell_A": [[3.782, 3.797, 0.0], [3.782, -3.797, 0.0], [0.0, 0.0, -9.919]], "fractional_positions": {"Ti": "0.0000 0.5000 0.4997; 0.5000 0.0000 0.4997; 0.2396 0.2396 0.2615; 0.2465 0.7535 0.7385; 0.7535 0.2465 0.7385; 0.7604 0.7604 0.2615; 0.5000 0.5000 0.9782", "In": "0.0000 0.0000 0.9987", "O": "0.0000 0.5000 0.2977; 0.0000 0.5000 0.6969; 0.0000 0.0000 0.7711; 0.5000 0.0000 0.2977; 0.2807 0.2807 0.0667; 0.2359 0.2359 0.4589; 0.5000 0.0000 0.6969; 0.0000 0.0000 0.2186; 0.2620 0.7380 0.5372; 0.2564 0.7436 0.9369; 0.5000 0.5000 0.7834; 0.7380 0.2620 0.5372; 0.7193 0.7193 0.0667; 0.7641 0.7641 0.4589; 0.7436 0.2564 0.9369", "F": "0.5000 0.5000 0.2625"}}, "run_times": ["a search with the learned potential PET-MAD (24 atoms): 113 s on 16 vCPUs (AMD EPYC).", "a search with the learned potential PET-MAD (24 atoms): 128 s on 32 vCPUs (AMD EPYC).", "PBEsol relaxation in VASP, 3 runs (24 atoms): 121 to 215 s each on 16 vCPUs (AMD EPYC).", "PBEsol forces on displaced atoms in VASP, 2 runs (24 atoms): 842 to 1,476 s each on 16 vCPUs (AMD EPYC, Intel Xeon).", "r²SCAN+rVV10 relaxation in VASP (24 atoms): 830 s on 16 vCPUs (Intel Xeon).", "PBEsol permittivity and Born charges by perturbation theory in VASP, 2 runs (24 atoms): 695 to 700 s each on 16 vCPUs (Intel Xeon).", "r²SCAN+rVV10 forces on displaced atoms in VASP, 3 runs (24 atoms): 745 to 1,413 s each on 16 vCPUs (AMD EPYC).", "r²SCAN+rVV10 relaxation under constant forces in VASP (24 atoms): 1,262 s on 16 vCPUs (AMD EPYC).", "r²SCAN+rVV10 levels on a fine mesh in VASP (24 atoms): 438 s on 16 vCPUs (Intel Xeon).", "PBEsol relaxation under constant forces in VASP (24 atoms): 172 s on 16 vCPUs (AMD EPYC).", "PBEsol levels on a fine mesh in VASP, 2 runs (24 atoms): 255 to 261 s each on 16 vCPUs (Intel Xeon).", "LDA relaxation in VASP (24 atoms): 126 s on 16 vCPUs (Intel Xeon).", "LDA forces on displaced atoms in VASP, 2 runs (24 atoms): 152 to 915 s each on 16 vCPUs (AMD EPYC).", "LDA permittivity and Born charges by perturbation theory in VASP (24 atoms): 600 s on 16 vCPUs (Intel Xeon).", "LDA relaxation under constant forces in VASP (24 atoms): 203 s on 16 vCPUs (AMD EPYC).", "LDA levels on a fine mesh in VASP (24 atoms): 350 s on 16 vCPUs (AMD EPYC).", "HSE06 single point in VASP (24 atoms): 738 s on 32 vCPUs (AMD EPYC).", "dielectric-dependent hybrid single point in VASP (24 atoms): 717 s on 32 vCPUs (AMD EPYC)."]}